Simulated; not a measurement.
{"property": "adsorption energy", "adsorbate": "CH4", "adsorbate_name": "methane", "adsorbate_formula": "CH4", "surface": "bare anatase TiO₂(001)", "series": ["Adsorption of the hydrides of C, N, O and F on bare anatase TiO₂(001), changing the element", "Adsorption of CH4 on bare TiO₂ and SrTiO₃, changing the form and face", "Adsorption of CH4 on anatase TiO₂(001), changing how the surface is ended"], "definition": "The energy of the slab with one adsorbate, less those of the relaxed clean slab and the free adsorbate, so that a negative one means binding. It has no zero-point, thermal or spin–orbit term.", "method": "Plane-wave PAW DFT, with a dipole correction and Gaussian smearing of 0.01 eV, extrapolated to none. r²SCAN+rVV10 relaxed the slabs at a cutoff of 570 eV with a shifted 2×2 mesh. rev-vdW-DF2, RPBE-D3, HSE06-D3 and ωB97M-V are self-consistent single points on those structures, at 510 eV (570 for ωB97M-V). D3 is the dftd3 library's, with zero damping for RPBE and Becke–Johnson damping for HSE06. The free adsorbate is in a box, at Γ. The DFT code's cutoffs are the middle of a smooth edge, and its single points have its search for lower electronic states. The slab's runs have no spin, and that with the adsorbate was tested for a magnetic state.", "slab": "The slab was cut from the bulk crystal, with 4 trilayers, of which the lowest 2 are held. Its back is bare and relaxed. Its cell has 72 O and 36 Ti, and one adsorbate on one side, which is 0.78 per nm².", "search": "The learned potential PET-MAD with D3 proposed poses from 80 starts and 48 further moves. DFT took a few steps in 10 trials, and went on to relax 4. The search was for the whole molecule, and didn't look for its reactions, whose products may lie much lower. Starts were put in contact, so a barrier may lie between the gas and a structure here.", "known_errors": "Against 25 measured energies of small molecules on bare MgO, TiO₂ and ZnO, r²SCAN+rVV10 passed our check. It missed them by 0.12 eV on average (20% of their mean), always binding too strongly, and changes between like cases by 0.08 eV (23%). The other methods' errors in the energies were 9% in rev-vdW-DF2, 17% in RPBE-D3, 24% in HSE06-D3 and 19% in ωB97M-V. In 76 adsorptions of molecules on silicon and, less often, its oxide and nitride, mostly weak ones, the mean differences from our values corrected to CCSD(T) were 8% (0.05 eV) for r²SCAN+rVV10, 10% for rev-vdW-DF2, 12% for ωB97M-V, 15% for RPBE-D3 and 17% for HSE06-D3. In 70 random cases, two searches that were at least as thorough as this one differed by over 0.05 eV in five (by up to 1.2 eV, or about 50%), and in a sixth only one of them found a minimum with the molecule whole. So a lower structure is missed in a few per cent or more. In 25 cases, 1.3 to 2 times the area moved the energy by 0.02 eV on average (1%), and 0.19 at most. In 27 cases on nine crystalline faces, a slab half as thick again moved it by 0.01 eV on average (1%) and 0.08 at most, but on rutile TiO₂(110) the thickness moved it by up to 0.3 eV (12%).", "notes": ["This slab is the plain cut, which leaves out any reconstruction of the real clean face. An adsorbate can open its strained Ti–O–Ti bridges.", "The energies here count from a higher, metastable form."], "adsorption_energy_eV": {"r²SCAN+rVV10": -0.21, "rev-vdW-DF2": -0.14, "RPBE-D3": -0.23, "HSE06-D3": -0.23, "ωB97M-V": -0.21}, "agreement": "The 5 functionals agree on the sign. They span 0.09 eV, or 43% of r²SCAN+rVV10's value.", "in_r²SCAN+rVV10": {"geometry": {"about": "A bond here is a distance within 0.4 Å of the sum of two covalent radii, or 0.3 Å with H.", "binding": "No atom of it is within bonding distance of the surface, and it has no ordinary hydrogen bond.", "pair_that_comes_nearest_to_a_bond_ang": {"adsorbate C to surface Ti": 3.44}, "height_of_its_lowest_C_over_the_outermost_O_ang": 2.39, "its_most_changed_bonds_free_and_adsorbed_ang": {"C–H": [[1.087, 1.091], [1.087, 1.09], [1.088, 1.09], [1.088, 1.088]]}, "largest_move_in_the_slab_but_for_H_ang": {"O": 0.02}, "shortest_distance_to_its_periodic_images_ang": 9.59}, "parts_of_the_energy_eV": {"straining_the_slab": 0.0, "straining_the_adsorbate": 0.0, "joining_the_two_in_those_shapes": -0.21}, "rVV10's_term_within_the_whole_eV": -0.11, "bader_charges_e": {"net_on_the_adsorbate's_atoms": -0.01}, "dipole_of_the_free_adsorbate_debye": 0.0, "shift_of_the_vacuum_level_on_adsorption_eV": -0.06, "vibrations": {"about": "Harmonic and unscaled. The slab is fixed. Modes against the surface are rough, and those under 100 cm⁻¹ aren't listed.", "free_per_cm": [3151, 3149, 3149, 3031, 1561, 1561, 1326, 1325, 1325], "adsorbed_per_cm": [3138, 3129, 3116, 3005, 1569, 1552, 1342, 1319, 1313, 195, 134], "change_of_zero_point_energy_on_adsorption_eV": 0.03}, "structure": {"about": "In Å, from the slab's nearest atom, with z along the outward normal.", "cell_ang": [[11.325, 0.0, 0.0], [0.0, 11.325, 0.0], [0.0, 0.0, 25.0]], "adsorbate": ["C -2.00 -1.82 2.39", "H -3.06 -1.55 2.35", "H -1.71 -1.93 3.43", "H -1.42 -1.03 1.92", "H -1.85 -2.77 1.88"], "nearest_atoms_of_the_slab": ["O 0.00 0.00 0.00", "O 0.00 -3.79 0.00", "O -3.78 -3.80 -0.01", "O -3.78 0.00 -0.01", "O -1.89 -1.90 -0.92", "Ti -3.77 -2.14 -0.55", "Ti 0.00 -2.14 -0.55", "Ti 0.00 1.65 -0.56", "O -1.89 -5.68 -0.92", "O -1.89 1.88 -0.92"]}}, "orbital_levels_from_the_vacuum_eV": {"about": "A thin slab's edges differ from a thick crystal's, and may be those of either face. An empty level within 1.2 eV of the vacuum is left out.", "r²SCAN+rVV10": {"clean_slab_over_the_whole_zone": {"highest_filled": -6.82, "lowest_empty": -4.43}, "free_adsorbate": {"highest_filled": -9.78}, "clean_slab_on_the_mesh": {"highest_filled": -6.86, "lowest_empty": -4.22}, "with_the_adsorbate_on_the_mesh": {"highest_filled": -6.8, "lowest_empty": -4.16, "shares_of_those_on_the_adsorbate": [0.0, 0.0]}}, "HSE06": {"clean_slab_over_the_whole_zone": {"highest_filled": -7.5, "lowest_empty": -3.97}, "free_adsorbate": {"highest_filled": -10.58}, "clean_slab_on_the_mesh": {"highest_filled": -7.55, "lowest_empty": -3.75}, "with_the_adsorbate_on_the_mesh": {"highest_filled": -7.49, "lowest_empty": -3.7, "shares_of_those_on_the_adsorbate": [0.0, 0.0]}}}, "runs_below": "They are those on the slab with its adsorbate, and any that ran out of memory. The references' had like inputs, and are left out with their warnings. The first steps were stopped after six on purpose, which the DFT code can call a failure.", "run_times": ["search for poses with the learned potential PET-MAD-S 1.6.0 and D3 (113 atoms): 1,293 s on 16 vCPUs (AMD EPYC).", "r²SCAN+rVV10 first steps from several poses in the DFT code, 3 runs (113 atoms): 639 to 1,130 s each on 8 vCPUs (AMD EPYC, Intel Xeon).", "r²SCAN+rVV10 relaxation, 3 runs (113 atoms): 83 to 272 s each on 8 vCPUs (AMD EPYC, Intel Xeon).", "r²SCAN+rVV10 forces at displaced structures, for vibrations, in the DFT code (113 atoms): 2,617 s on 8 vCPUs (AMD EPYC).", "r²SCAN+rVV10 single point, 2 runs (113 atoms): 269 to 405 s each on 16 vCPUs (AMD EPYC, Intel Xeon).", "rev-vdW-DF2 and RPBE single points (113 atoms): 124 s on 8 vCPUs (AMD EPYC).", "run in the DFT code that needed more memory, 2 runs: 617 to 2,929 s each on 8 vCPUs (AMD EPYC, Intel Xeon).", "HSE06 single point (113 atoms): 1,775 s on 16 vCPUs (Intel Xeon).", "ωB97M-V single point (113 atoms): 3,884 s on 16 vCPUs (Intel Xeon)."]}